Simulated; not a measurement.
{"film": "amorphous InGaZnO₄ of low density (5.53 g/cm³)", "defect": "one H in an oxygen vacancy", "method": "Plane-wave PAW DFT in VASP 6.6.1, with the potentials In_d, Ga_d_GW, Zn, O and H, at 450 eV, in a periodic amorphous cell of about 72 metal atoms, made self-consistent at the one k-point (¼, ¼, ¼). Each run begins with a rough one in PBEsol, which in a charged cell gives a BRMIX warning, as it starts from neutral atoms. Every run is a single point at a structure that r²SCAN relaxed in our DFT code, in a cell that a learned potential had quenched. A defect's structure is a minimum from a search about one site. It needn't be the lowest there, nor its charge the stable one. The cell has one defect for about 100 O, and a uniform background cancels any charge. Its O are matched to the perfect film's by the least movement, which also names any vacant site, and a distance from the defect is from the nearest of that site and its H. r²SCAN and LAK are meta-GGAs, and HSE06 is a screened hybrid. A quadrupole coupling, as NMR sees it, is C_Q = eQV_zz/h, where V_zz is the largest principal value in size of the electric field gradient at the nucleus, with the atoms at rest and no spin. η is that tensor's asymmetry, from 0 to 1, and near 1 the sign of C_Q means little. Q is 2.85783 for ²H, −25.58 for ¹⁷O, 772 for ¹¹⁵In, 107 for ⁷¹Ga and 122 for ⁶⁷Zn, in mb (Pyykkö, Mol. Phys. 116, 1328, 2018), the last good to 8%. The cores are frozen, so their polarisation is left out. The atoms described are any H, any hydroxyl's O, the nearest metal to any H on metal and, where electrons are trapped, the nearby metal or pair of metals whose spheres gain most s electrons in r²SCAN. Beside an H, those must also match the metals that hold the electrons in our DFT code. If that leaves no O or no metal, the most changed one is added, which is that within 4 Å whose 1s level the defect moves most, up or down. In, Ga and Zn count as bonded to O within 2.65, 2.35 and 2.5 Å, and to H within 2.45, 2.2 and 2.25, and H to O within 1.3.", "film's_making": "The film is modelled by 8 cubic, periodic and stoichiometric cells of 168 atoms, with no surface and no hydrogen of their own. A learned potential cooled each from a melt, at 10 K/ps from 1,900 to 700 K, in a swollen box that it then released, which left it less dense, with wider voids. r²SCAN relaxed the cells to zero pressure, though a cube keeps a shear stress of about 1 GPa, and aged them: it put a vacancy (neutral, and +2) or a proton at each O, or a hydride beside each metal atom, relaxed, undid that and relaxed again, and kept any form that was over 0.04 eV lower with no O–O or metal–metal bond. A wider search can still find lower ones. A sputtered or ALD film isn't made so, and its structure may differ.", "known_errors": "Against PySCF's r²SCAN with all electrons in 11 small molecules, the gradients at In, Ga and Zn were on average 10 to 12% too small with the usual potentials, and 2 to 4% with semicore ones, which free the next s and p shells. With either they were about 4% too small at O, and 3% too large at H. In four cells of amorphous InGaZnO₄, semicore potentials raised In's by 10%, Ga's by 9% and Zn's by 4%. No value here is corrected for that. In five defects' cells with the usual potentials, a cutoff of 600 eV or four k-points moved an element's in r²SCAN by under 1% on average. No larger cell was tried, and no second code has repeated a film.", "lab_check": "Against seven measured couplings of Zn, Ga and O in crystalline oxides and hydroxides, r²SCAN's median miss was 20%, which misses our bar of 15%, LAK's 20% and HSE06's 18%. r²SCAN's were 20 to 26% too small at three Ga, 43% at the one Zn, and up to 17% too large at three O. With semicore potentials, which we tried afterwards, its median miss was 18%. We found none at In or H, or in a film.", "series": "Quadrupole couplings: single H atoms in oxygen vacancies in amorphous InGaZnO₄ of low density (5.53 g/cm³)", "cell": {"name": "cell 3, site 116, from a later search", "atoms_with_no_defect": "In24 Ga24 Zn24 O96", "side_Å": 13.13, "film's_density_g/cm³": 5.53}, "charge": "−1", "hydrogen_is": "H on metal", "metals_about_the_vacant_site_in_the_perfect_film": "GaZn2", "atoms_within_4_Å_of_the_defect_or_described_below,_by_their_numbers_in_this_cell,_xyz_in_Å": "the vacant site: 0.44 -0.16 1.49; H 167: 0.00 0.00 0.00; Zn 54: 0.75 -1.31 1.22; Zn 60: 1.03 1.17 0.35; Ga 45: 0.79 0.00 3.34; O 104: 2.56 -1.17 0.42; O 114: 0.11 -2.47 -1.31; O 158: -0.92 0.74 3.77; O 78: 2.25 1.40 -1.20; O 100: 0.25 -3.15 1.76; O 134: 1.35 2.74 1.32; O 97: -0.65 2.03 -2.25; In 9: 2.73 -0.61 -1.58; O 80: 2.08 1.16 4.05; Zn 53: -0.04 -2.73 3.56; Zn 59: -0.34 -1.57 -2.96; O 163: 0.91 -1.41 4.64; O 116: 1.28 -0.37 -3.17; Zn 64: 1.10 1.65 -2.91; O 155: -2.31 -0.66 -2.85; Ga 47: 4.04 -1.47 1.43; Zn 55: -0.57 3.61 -1.33; O 136: -2.07 -2.31 3.58; O 119: 3.99 -0.70 3.09; Ga 33: -1.99 1.20 -3.22; Zn 50: -1.44 -3.59 -0.92; Zn 66: -2.15 -0.52 4.48", "about_this_form": ["A wider search in r²SCAN has since found a lower form at this site and charge.", "In r²SCAN this form's highest filled level lies over the conduction edge or within 0.3 eV of it, so in a larger cell the band may take its electrons.", "Its H is bonded as at charge +1, and metals nearby trap the two further electrons. Except in Ga-rich films with no In, such forms nearly always lie over their site's form at +1 in HSE06, even with the Fermi level at the conduction edge."], "nuclei": [{"nucleus": "²H of atom 167", "is": "an H on metal", "neighbours_(and_how_many_O_each_metal_has)": "Zn at 1.59 Å (2 O), Zn at 1.94 Å (2 O); nearest O at 2.79 and 2.85 Å", "C_Q_MHz": {"r²SCAN": 0.051, "LAK": 0.053, "HSE06": 0.052}, "η": {"r²SCAN": 0.44, "LAK": 0.44, "HSE06": 0.47}}, {"nucleus": "¹⁷O of atom 114", "is": "the most changed O within 4 Å", "neighbours_(and_how_many_O_each_metal_has)": "Ga at 1.89 Å (4 O), Zn at 1.93 Å (4 O), Zn at 1.96 Å (4 O)", "from_the_defect_Å": 2.8, "in_the_perfect_film": "Ga at 1.96 Å (4 O), Zn at 1.99 Å (4 O), Zn at 2.02 Å (4 O), Zn at 2.11 Å (4 O)", "moved_from_there_Å": 0.11, "in_the_perfect_film_in_r²SCAN": {"C_Q_MHz": 1.78, "η": 0.68}, "C_Q_MHz": {"r²SCAN": 3.41, "LAK": 3.28, "HSE06": 3.51}, "η": {"r²SCAN": 0.7, "LAK": 0.73, "HSE06": 0.7}}, {"nucleus": "⁶⁷Zn of atom 60", "is": "the nearest metal to an H on metal", "neighbours": "O at 1.87 and 1.98 Å; H at 1.59 Å; nearest metal Zn at 2.64 Å", "from_the_defect_Å": 1.59, "in_the_perfect_film": "O at 1.87, 1.88 and 1.93 Å; nearest metal Ga at 3.03 Å", "moved_from_there_Å": 0.43, "in_the_perfect_film_in_r²SCAN": {"C_Q_MHz": 52.8, "η": 0.32}, "C_Q_MHz": {"r²SCAN": 46.4, "LAK": 46.8, "HSE06": 47.2}, "η": {"r²SCAN": 0.7, "LAK": 0.69, "HSE06": 0.74}}, {"nucleus": "⁷¹Ga of atom 45", "is": "a metal with a share of the trapped electrons", "neighbours": "O at 1.87, 1.91 and 1.92 Å; nearest metal Zn at 2.49 Å", "from_the_defect_Å": 1.89, "in_the_perfect_film": "O at 1.83, 1.83, 1.85 and 1.85 Å; nearest metal Zn at 3.03 Å", "moved_from_there_Å": 0.16, "s_electrons_gained_in_r²SCAN": 0.13, "in_the_perfect_film_in_r²SCAN": {"C_Q_MHz": -7.4, "η": 0.57}, "C_Q_MHz": {"r²SCAN": -19.3, "LAK": -20.7, "HSE06": -21.3}, "η": {"r²SCAN": 0.21, "LAK": 0.21, "HSE06": 0.21}}, {"nucleus": "⁶⁷Zn of atom 54", "is": "a metal with a share of the trapped electrons", "neighbours": "O at 1.98 and 1.98 Å; H at 1.94 Å; nearest metal Ga at 2.49 Å", "from_the_defect_Å": 1.23, "in_the_perfect_film": "O at 1.91, 1.97, 1.99 and 2.11 Å; nearest metal Ga at 3.04 Å", "moved_from_there_Å": 0.79, "s_electrons_gained_in_r²SCAN": 0.07, "in_the_perfect_film_in_r²SCAN": {"C_Q_MHz": 22.0, "η": 0.92}, "C_Q_MHz": {"r²SCAN": 18.4, "LAK": 18.9, "HSE06": 19.4}, "η": {"r²SCAN": 0.13, "LAK": 0.06, "HSE06": 0.03}}], "other_atoms_within_4_Å": {"columns": "the atom (and its neighbours), its distance from the defect in Å, C_Q in MHz in the perfect film in r²SCAN, the same here in r²SCAN, LAK and HSE06, and η here in r²SCAN", "rows": ["O 104 (InGaZn) 2.59 4.78 4.78 4.42 5.00 0.48", "O 158 (InGaZn) 2.80 5.53 5.38 4.94 5.69 0.30", "O 78 (InZn3) 2.91 1.93 1.71 1.59 1.79 0.77", "O 100 (GaZn2) 3.01 5.06 5.36 5.05 5.53 0.71", "O 134 (InGaZn) 3.04 4.46 4.67 4.36 4.90 0.20", "O 97 (GaZn2) 3.10 4.76 5.18 4.87 5.31 0.68", "In 9 (5 O) 3.21 -166 183 181 194 0.90", "O 80 (Ga2Zn) 3.31 4.79 4.42 4.08 4.60 0.48", "Zn 53 (4 O) 3.34 28.6 -28.1 -28.3 -29.4 0.72", "Zn 59 (4 O) 3.36 -11.6 -16.7 -16.9 -17.2 0.97", "O 163 (GaZn3, was GaZn2) 3.42 4.63 -2.30 -2.16 -2.32 0.37", "O 116 (InGaZn2) 3.44 2.53 2.12 1.99 2.21 0.67", "Zn 64 (5 O) 3.52 -9.0 8.1 8.4 8.5 0.78", "O 155 (InGaZn2) 3.72 -2.73 -3.05 -2.83 -3.12 0.61", "Ga 47 (4 O) 3.83 -11.2 -10.4 -10.4 -11.0 0.77", "Zn 55 (3 O) 3.89 53.2 54.5 55.0 55.3 0.76", "O 136 (InZn3) 3.91 1.42 1.78 1.72 1.84 0.58", "O 119 (Ga3) 3.93 4.41 4.09 3.84 4.25 0.66", "Ga 33 (4 O) 3.97 -15.7 -16.2 -16.1 -17.0 0.76", "Zn 50 (4 O) 3.98 24.1 25.9 26.4 26.6 0.49", "Zn 66 (4 O) 3.98 -19.8 -21.2 -21.4 -22.3 0.13"]}, "run_times": ["r²SCAN ground state, with core levels and field gradients, in VASP, 2 runs (168 atoms): 672 to 896 s each on 16 vCPUs (AMD EPYC).", "LAK ground state, with core levels and field gradients, in VASP (168 atoms): 1,026 s on 16 vCPUs (AMD EPYC).", "HSE06 ground state, with core levels and field gradients, in VASP (168 atoms): 3,471 s on 16 vCPUs (AMD EPYC)."]}